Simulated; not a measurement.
{"formula": "ScHfZn4", "space_group": "Pmmm", "property": "Bader charges", "method": {"name": "r²SCAN, with Bader's analysis of the density", "program": "our DFT code", "known_error": "In our tests on over 100 crystals, our DFT code's and VASP's mean charges of an element differed by 0.01 e in the median, and by about 0.3 e at most, in perchlorates, where our DFT code's match a calculation with all the electrons."}, "notes": ["A Bader charge is not an oxidation state: in a salt it's usually smaller, and in an alloy it also counts how the atoms share the space.", "Our own script averages the atoms' charges, and gives any maximum of the density on a bond between two like atoms of a non-metal or metalloid to those atoms.", "Electrons between the atoms, as in an electride, count as an atom's unless the density has a maximum there.", "The values leave out spin–orbit coupling."], "structure": {"cell": {"a": 3.143, "b": 4.29, "c": 7.448}, "sites": [["Sc", "1a", 0, 0, 0], ["Hf", "1g", 0, 0.5, 0.5], ["Zn", "2s", 0.5, 0, 0.3343], ["Zn", "2t", 0.5, 0.5, 0.1673]], "relaxed_in": "r²SCAN", "starting_structure": "a calculated one from the Alexandria database"}, "values": {"mean_charges_e": {"Sc": 1.51, "Hf": 1.33, "Zn": -0.71}, "mean_basin_volumes_Å3": {"Sc": 11.8, "Hf": 15.9, "Zn": 18.2}}, "ground_state": {"method": "r²SCAN", "program": "our DFT code", "energy_above_hull_meV_per_atom": 9, "magnetic_order": "none"}, "run_times": {"this_property": ["Our DFT code, r²SCAN single point with Bader charges (6 atoms, 880 k-points): 26 s on 4 vCPUs (AMD EPYC)."]}}